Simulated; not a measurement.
{"formula": "RbNaZn2Br6", "space_group": "C2/c", "property": "band gap", "method": {"name": "HSE06, without phonons or spin–orbit coupling, but for the values that name the coupling", "program": "dft"}, "values": {"band_gap_eV": 4.69, "gap_type": "direct", "valence_top_at": "Γ", "conduction_bottom_at": "Γ", "least_direct_gap_eV": 4.69, "band_gap_with_spin_orbit_eV": 4.61}, "structure": {"cell": {"a": 14.109, "b": 14.642, "c": 6.919, "beta": 103.45}, "sites": [["Rb", "4e", 0, 0.1265, 0.25], ["Na", "4e", 0, 0.5998, 0.25], ["Zn", "8f", 0.2058, 0.4177, 0.1944], ["Br", "8f", 0.1211, 0.2889, 0.0401], ["Br", "8f", 0.1255, 0.0759, 0.7208], ["Br", "8f", 0.1331, 0.4474, 0.4897]], "relaxed_in": "r²SCAN+rVV10", "starting_structure": "a calculated one from the Alexandria database"}, "ground_state": {"method": "r²SCAN+rVV10", "program": "dft", "energy_above_hull_meV_per_atom": 58, "band_gap_eV": 3.96, "magnetic_order": "none"}, "notes_on_the_results": {"notes": ["The gap with spin–orbit coupling is HSE06's, less the 0.08 eV that the coupling takes from the gap in r²SCAN on this structure."], "on_the_method": {"known_error": "In our tests on ten ionic halides to which it gave 4 to 6 eV, HSE06 was 1.1 to 2.6 eV narrower than the measured band gap."}}, "run_times": {"this_property": ["HSE06 single point with band energies (20 atoms, 12 k-points, bands at 3 k-points): 24 s on 32 vCPUs (Intel Xeon).", "r²SCAN single point (20 atoms, 16 k-points): 20 s on 4 vCPUs (Intel Xeon).", "r²SCAN single point (20 atoms, 75 k-points): 12 s on 16 vCPUs (Intel Xeon).", "r²SCAN single point with band energies (20 atoms, 16 k-points, bands at 46 k-points): 13 s on 16 vCPUs (Intel Xeon).", "r²SCAN single point with band energies (20 atoms, 16 k-points, bands at 5 k-points): 25 s on 4 vCPUs (Intel Xeon).", "r²SCAN+SOC single point with band energies (20 atoms, 16 k-points, with a search for the band edges over many further k-points): 35 s on 16 vCPUs (Intel Xeon).", "Together these used 32 vCPU-minutes.", "Of these, the runs added for a study of the band edges with spin–orbit coupling (methods run: r²SCAN, r²SCAN+SOC) used 19 vCPU-minutes.", "A calculation may also rest on runs that weren't added for it."]}}